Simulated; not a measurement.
{"formula": "Ba2PdTaO6", "space_group": "Fm-3m", "property": "Bader charges", "method": {"name": "r²SCAN, with Bader's analysis of the density", "program": "our DFT code", "known_error": "In our tests on over 100 crystals, our DFT code's and VASP's mean charges of an element differed by 0.01 e in the median, and by about 0.3 e at most, in perchlorates, where our DFT code's match a calculation with all the electrons."}, "notes": ["A Bader charge is not an oxidation state: in a salt it's usually smaller, and in an alloy it also counts how the atoms share the space.", "Our own script averages the atoms' charges, and gives any maximum of the density on a bond between two like atoms of a non-metal or metalloid to those atoms.", "Electrons between the atoms, as in an electride, count as an atom's unless the density has a maximum there.", "The values leave out spin–orbit coupling.", "The remaining notes are on the crystal's structure and ground state.", "Without a U, r²SCAN can turn an insulating oxide or halide with moments into a metal.", "r²SCAN can give a metal moments that are too large, or that the real one lacks, and can choose the wrong order."], "caution": "The crystal's structure or ground state is in some doubt; see the notes after the results.", "values": {"mean_charges_e": {"Ba": 1.6, "Pd": 1.31, "Ta": 2.91, "O": -1.24}, "mean_basin_volumes_Å3": {"Ba": 21.4, "Pd": 12.0, "Ta": 8.9, "O": 12.3}}, "structure": {"cell": {"a": 8.193}, "sites": [["Ba", "8c", 0.25, 0.25, 0.25], ["Pd", "4a", 0, 0, 0], ["Ta", "4b", 0.5, 0.5, 0.5], ["O", "24e", 0.258, 0, 0]], "relaxed_in": "r²SCAN", "starting_structure": "a calculated one from the Alexandria database"}, "ground_state": {"method": "r²SCAN", "program": "our DFT code", "energy_above_hull_meV_per_atom": 46, "magnetic_order": "antiferromagnetic", "kind_of_order_is_decided_in_this_method": false}, "notes_on_the_results": {"notes": ["The remaining notes are on the crystal's structure and ground state.", "The magnetic order is undecided, since the lowest states are too close to rank with confidence.", "The Pd ions lie on a symmetry axis and, by a rough count from the net moment, may have their d level partly filled, and no run started from a Jahn–Teller distortion that alternates from ion to ion. So r²SCAN could have missed a gap that needs such a distortion, or an order of the orbitals or charges."]}, "run_times": {"this_property": ["Our DFT code, r²SCAN single point with Bader charges (20 atoms, 432 k-points, spin-polarised): 42 s on 16 vCPUs (AMD EPYC)."]}}